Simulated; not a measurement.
{"formula": "Co5MnSe8", "space_group": "F-43m", "property": "magnetic ordering temperature, exchange couplings and magnons", "method": {"name": "r²SCAN linear response, with a classical Monte Carlo", "program": "The DFT code and UppASD 6.0.2"}, "notes": ["The spins are turned slightly, with all the electrons free to relax, and the energy is mapped on E = −Σ J e·e over pairs of unit vectors, so a positive J favours parallel spins.", "In a ferrimagnet the Curie–Weiss temperature describes only the susceptibility far above the transition, and says little about the transition itself.", "The magnons are from linear spin-wave theory without anisotropy.", "The Curie–Weiss temperature is much rougher than an ordering temperature, and can have the wrong sign where couplings compete.", "A coupling's neighbours are the number of such pairs that an atom of its first site has, on average.", "An element's sites are numbered as they come in the structure.", "The remaining notes are on the crystal's structure and ground state.", "r²SCAN's large moments can open a gap in a chalcogenide or pnictide of Fe, Co or Ni that is really a metal, as FeSe is, though a real gap may also be over twice as wide.", "r²SCAN can choose the wrong magnetic order, or give one to a crystal that really has none."], "caution": "Some of these results are doubtful; see the notes after them.", "values": {"curie_temperature_K": 262, "mean_field_temperature_K": 324, "curie_weiss_temperature_K": -131, "model_keeps_the_order": true, "magnon_bandwidth_meV": 46, "spin_wave_stiffness_meV_Å2": 1030, "exchange_stiffness_pJ_per_m": 3.2, "mean_spins_with_what_they_induce_μB": {"Co1": 2.73, "Mn": 4.73}, "chief_couplings": [{"pair": "Co1–Mn", "distance_Å": 4.37, "neighbours": 4, "spins": "opposed", "J_meV": -12.5}, {"pair": "Co1–Mn", "distance_Å": 8.36, "neighbours": 12, "spins": "opposed", "J_meV": -1.5}, {"pair": "Co1–Co1", "distance_Å": 7.13, "neighbours": 12, "spins": "parallel", "J_meV": -0.8}, {"pair": "Mn–Mn", "distance_Å": 7.13, "neighbours": 12, "spins": "parallel", "J_meV": 2.2}, {"pair": "Mn–Mn", "distance_Å": 10.08, "neighbours": 6, "spins": "parallel", "J_meV": 2.6}]}, "structure": {"cell": {"a": 10.084}, "sites": [["Co", "4a", 0, 0, 0], ["Co", "16e", 0.6252, 0.6252, 0.6252], ["Mn", "4c", 0.25, 0.25, 0.25], ["Se", "16e", 0.3896, 0.3896, 0.3896], ["Se", "16e", 0.8626, 0.8626, 0.8626]], "relaxed_in": "r²SCAN", "starting_structure": "a calculated one from the Alexandria database"}, "ground_state": {"method": "r²SCAN", "program": "dft", "energy_above_hull_meV_per_atom": 18, "magnetic_order": "ferrimagnetic"}, "notes_on_the_results": {"notes": ["In this calculation it is an insulator, with a gap of 0.46 eV. That is judged on a k-mesh, between whose points so narrow a gap may close.", "All of one atom's couplings add up to: Co1 +58.5, Mn +102 meV. In such a sum each counts as positive where it favours this order. The model fades them out between 7 and 14 Å, and each sum is of the faded ones, though the chief couplings are given whole. In the model, parallel spins lie 67 meV per spin above this order, with the structure held.", "In the model this order is stable against every small turn, so no spiral, canting or other order lies lower.", "The response is on a k-mesh of 125 points, with a smearing of 0.05 eV.", "With the same couplings, quantum spins that all had one S would have mean-field and Curie–Weiss temperatures (S + 1)/S times as large as these classical ones. But the model's moments differ in size, and if the real spins do too, no such factor holds.", "For Cr, Mn, Fe and Ni, r²SCAN's couplings are usually too strong (judging by Alaei et al., arXiv:2504.15764). Classical spins order too low, which partly hides that in the temperature."]}, "run_times": {"this_property": ["r²SCAN single point (14 atoms, 4×4×4 k-mesh, spin-polarised, light settings): 9 s on 4 vCPUs (AMD EPYC).", "r²SCAN single point with exchange couplings (14 atoms, 5×5×5 k-mesh, spin-polarised): 91 s on 16 vCPUs (Intel Xeon).", "UppASD, classical Heisenberg Monte Carlo temperature scan with the model's ground state and spin waves (2 spins and 86 couplings per cell, supercells of some thousands of spins): 97 s on 2 vCPUs (AMD EPYC).", "Together these used 28 vCPU-minutes."]}}